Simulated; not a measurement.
{"formula": "AgRhF6", "space_group": "P2_1/c", "property": "dielectric response", "method": {"name": "PBEsol+U (U = 5 eV on Ag and 3.5 eV on Rh) perturbation theory, at 0 K, in its magnetic order", "program": "dft", "known_error": "In our tests of PBEsol on magnetic insulators, nearly all with a U, the electronic permittivity was typically 17% above the measured one (17 crystals, whose mean errors ran from 5 to 40%), and the static one typically 15% off, mostly too high, and at worst by about 43% (19, many measured at room temperature), but no tested crystal had a moment on a 4d or 5d metal."}, "notes": ["The indices and the reflectance, at normal incidence, hold well below the gap and above the vibrations, and the polarisability is by Clausius and Mossotti's relation. A single permittivity is a mean over directions, and the single index and the reflectance follow from the mean electronic permittivity. The principal indices are listed lowest first, and the birefringence is their spread.", "Tensors have x along a and y in the plane of a and b, and a Born tensor is that of the atom at its site's listed position, with a row for each direction of the field. An element's sites are numbered in the structure's order.", "The listed frequencies are harmonic, at Γ and transverse, with each degenerate set given once. Stability away from Γ wasn't calculated.", "The remaining notes are on the crystal's structure and ground state.", "r²SCAN can choose the wrong magnetic order, or give one to a crystal that really has none."], "caution": "Some of these results are doubtful; see the notes after them.", "structure": {"cell": {"a": 4.96, "b": 5.581, "c": 9.525, "beta": 122.36}, "sites": [["Ag", "2a", 0, 0, 0], ["Rh", "2d", 0.5, 0, 0.5], ["F", "4e", 0.1107, 0.1604, 0.4298], ["F", "4e", 0.274, 0.6981, 0.4236], ["F", "4e", 0.4373, 0.0515, 0.2895]], "relaxed_in": "r²SCAN", "starting_structure": "a calculated one from the Alexandria database"}, "values": {"static_permittivity": 8.98, "electronic_permittivity": 6.15, "ionic_permittivity": 2.83, "refractive_index": 2.48, "principal_refractive_indices": [1.821, 2.71, 2.791], "birefringence": 0.97, "reflectance_below_the_gap": 0.181, "electronic_polarisability_Å3_per_formula_unit": 16.9, "static_permittivity_tensor": [[10.3, 0, 0.36], [0, 10.4, 0], [0.36, 0, 6.28]], "electronic_permittivity_tensor": [[7.33, 0, -0.25], [0, 7.79, 0], [-0.25, 0, 3.33]], "born_charges_e": [{"site": "Ag", "mean": 2.71, "tensor": [[3.06, 0.09, -0.42], [-0.22, 3.18, -0.13], [0.04, 0.18, 1.9]]}, {"site": "Rh", "mean": 2.85, "tensor": [[3.06, 0.11, 0.99], [-1.67, 2.04, -0.19], [-0.41, -0.34, 3.44]]}, {"site": "F1", "mean": -1.0, "tensor": [[-1.58, 0.78, -0.22], [1.31, -0.99, 0.28], [-0.15, 0.12, -0.42]]}, {"site": "F2", "mean": -0.89, "tensor": [[-0.93, -0.97, -0.43], [-0.71, -1.34, -0.45], [-0.06, -0.16, -0.39]]}, {"site": "F3", "mean": -0.89, "tensor": [[-0.55, 0.12, 0.36], [0.12, -0.28, 0.18], [0.39, 0.23, -1.86]]}], "infrared_active_frequencies_cm-1": [31, 32, 76, 95, 99, 155, 160, 163, 171, 189, 201, 221, 227, 251, 256, 279, 286, 357, 361, 374, 377, 534, 536, 565, 566, 607, 632], "permittivity_that_each_adds": [0.02, 0.0, 0.0, 0.0, 0.81, 0.14, 0.53, 0.33, 0.0, 0.01, 0.01, 0.0, 0.01, 0.04, 0.0, 0.07, 0.01, 0.01, 0.0, 0.03, 0.0, 0.13, 0.16, 0.19, 0.13, 0.2, 0.0], "other_optical_frequencies_cm-1": [81, 106, 111, 119, 167, 168, 233, 240, 255, 257, 269, 273, 486, 486, 515, 522, 578, 586], "highest_polar_longitudinal_frequency_cm-1": 659}, "ground_state": {"method": "r²SCAN", "program": "dft", "energy_above_hull_meV_per_atom": 7, "magnetic_order": "ferromagnetic"}, "notes_on_the_results": {"notes": ["Those differ slightly, which adds to the error of any difference between the runs, and can by itself fail a check.", "In r²SCAN the gap is under 0.3 eV, so the crystal was relaxed again in PBEsol+U, with a U of 5 eV on Ag and 3.5 eV on Rh. These results are for that crystal, and the structure that is given is the one from which it began. The new cell is 0.5% larger, and its gap on the k-mesh is 0.50 eV.", "The k-mesh may be coarse for the vibrations. It wasn't refined further, since a small error in their forces would change the static permittivity by under 4%.", "The least direct gap is only 0.56 eV in PBEsol+U, whose gaps are usually too narrow, so the electronic permittivity and the figures that grow with it may be too large. In our tests r²SCAN's ε∞ was 7% above measurement in GaAs, but 29% in Cu₂O, whose band edge has d states.", "Of the 2.83 that the ions add to the mean permittivity, 0.81 comes from the vibration at 99 cm⁻¹ (kinetic energy 67% Ag, 18% F and 15% Rh), 0.53 from that at 160 cm⁻¹ (52% Ag, 33% F and 15% Rh) and 0.33 from that at 163 cm⁻¹ (46% Ag, 42% F and 12% Rh). The polar vibrations' mean frequency, weighted by what each adds and taken over inverse squares, is 149 cm⁻¹. That leaves out those under 99 cm⁻¹, which together add only 0.03.", "The lowest optical vibration's kinetic energy is 36% Ag, 32% F and 31% Rh, and the highest one's 69% F and 31% Rh.", "With so narrow a gap the electronic permittivity can be far off.", "The structure's symmetry forbids piezoelectricity.", "A separate calculation in HSE06, on the structure that is given, gave a mean electronic permittivity of 3.92. HSE06 was usually the nearer to measurement in our tests on magnets, so this record's electronic permittivity and indices may be too high by more than its known error says. But with so narrow a gap HSE06's can be far off too.", "The remaining notes are on the crystal's structure and ground state.", "The crystal lies 7 meV per atom above another structure of this formula, one from Alexandria in space group P-1.", "Without a U, the gap in r²SCAN of a compound with moments on an open d shell can be several times too narrow.", "The ground state leaves out spin–orbit coupling, which is strong on Rh, and can change or remove the moments, and with them the order and any gap."]}, "run_times": {"this_property": ["PBEsol+U single point, 6 runs (16 atoms, spin-polarised): from 5 s (24 k-points, light settings) to 13 s (40 k-points) on 4 vCPUs (AMD EPYC), summing to 54 s.", "PBEsol+U single point (16 atoms, 192 k-points, spin-polarised): 14 s on 16 vCPUs (Intel Xeon).", "PBEsol+U search for the lowest filling of the orbitals, 2 runs (16 atoms, 12 k-points, spin-polarised, light settings): 4 to 52 s each on 4 vCPUs (AMD EPYC).", "PBEsol+U single point (16 atoms, 40 k-points, spin-polarised): 20 s on 4 vCPUs (AMD EPYC).", "PBEsol+U relaxation, 3 runs (16 atoms, spin-polarised): from 15 s (90 k-points, 8 steps) to 33 s (90 k-points, 7 steps) on 16 vCPUs, summing to 64 s.", "PBEsol+U single point with band energies, 2 runs (16 atoms, 180 k-points, spin-polarised): 18 s (bands at 39 k-points) and 27 s (bands at 191 k-points) on 16 vCPUs (Intel Xeon).", "PBEsol+U DFPT Γ-point phonons, permittivity and Born charges with their ground state (16 atoms, 180 k-points, further k-points of its own for the field's response, spin-polarised): 7.1 min on 16 vCPUs (Intel Xeon).", "Together these used 2.6 vCPU-hours."]}}